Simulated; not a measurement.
{"formula": "HfZr3O8", "space_group": "P1", "property": "surface energy and band edges", "of": {"face": "(0 0 1)", "terminations": ["O, with O at 0.51 Å and Hf at 1.04 Å beneath it as cut", "O, with O at 0.49 Å, Zr at 1.05 Å, Zr at 1.38 Å, O at 1.91 Å, O at 2.44 Å, O at 2.65 Å, O at 3.14 Å and Zr at 3.69 Å beneath it as cut"]}, "method": {"name": "r²SCAN on a slab", "program": "dft"}, "notes": ["The cut breaks 15.5 Zr–O (2.17 to 2.27 Å) and 7.8 Hf–O (2.14 to 2.24 Å) bonds per nm², for the two new faces together.", "The slab's two sides differ, so its energy and stress are their means, and any pair of numbers is in the order of the terminations.", "The slab is bare and stoichiometric. A learned potential (PET-OMat) chose its cut.", "The values leave out spin–orbit coupling.", "The remaining notes are on the crystal's structure and ground state.", "The gap in r²SCAN is typically 20 to 30% too narrow, by our tests."], "caution": "Some of these results are doubtful; see the notes after them.", "structure": {"cell": {"a": 5.062, "b": 5.088, "c": 5.276, "alpha": 89.92, "beta": 89.98, "gamma": 89.85}, "sites": [["Hf", "1a", 0, 0, 0], ["Zr", "1a", 0.0015, 0.4996, 0.5627], ["Zr", "1a", 0.534, 0.9992, 0.501], ["Zr", "1a", 0.5339, 0.4999, 0.0624], ["O", "1a", 0.1996, 0.8585, 0.6688], ["O", "1a", 0.2, 0.3551, 0.8999], ["O", "1a", 0.3337, 0.8597, 0.1672], ["O", "1a", 0.3392, 0.361, 0.4006], ["O", "1a", 0.732, 0.7508, 0.8025], ["O", "1a", 0.7329, 0.2495, 0.7626], ["O", "1a", 0.8059, 0.7519, 0.3005], ["O", "1a", 0.807, 0.2502, 0.261]], "relaxed_in": "r²SCAN", "starting_structure": "an ordered model of a disordered alloy, made by putting other elements into a structure from the Materials Project or the Crystallography Open Database and relaxing it with the learned potential PET-OMat", "slab": {"atoms": 36, "thickness_A": 15.8, "surface_cell": {"a": 5.06, "b": 5.09, "gamma": 89.9}}}, "values": {"mean_surface_energy_J_per_m2": null, "ionisation_energy_eV": null, "electron_affinity_eV": null}, "ground_state": {"method": "r²SCAN", "program": "dft", "energy_above_hull_meV_per_atom": 18, "magnetic_order": "none"}, "notes_on_the_results": {"notes": ["As cut, the slab has an electric field inside, from a polar cut or from charge that passes between its sides, and it wasn't relaxed. Another termination of this face needn't have one. Such a field tilts a slab's levels, and makes its energy depend on its thickness. So its figures are unreliable, and none is given as a value."], "on_the_method": {"known_error": "None applies, since it gives no value."}}, "run_times": {"this_property": ["The learned potential PET-OMat, first guess at the structure, which DFT may not use (12 atoms): 9 s on 4 vCPUs (AMD EPYC).", "The learned potential PET-OMat, screening and relaxations of candidate slabs, 5 runs (at most 128 atoms): from 73 s (1 face) to 3.6 min (12 faces) on 16 vCPUs, summing to 11 min.", "r²SCAN single point, 30 runs: from 9 s (24 atoms, 54 k-points) to 12 min (144 atoms, 40 k-points, cell with vacuum) on 16 vCPUs (AMD EPYC), summing to 69 min.", "r²SCAN single point, 5 runs (12 atoms): from 11 s (81 k-points) to 14 s (80 k-points) on 4 vCPUs (AMD EPYC), summing to 64 s.", "r²SCAN relaxation in a fixed cell, 4 runs (6 k-points, cell with vacuum): from 70 s (96 atoms, 6 steps) to 3.2 min (144 atoms, 6 steps) on 16 vCPUs (AMD EPYC), summing to 8.5 min.", "r²SCAN single point with band energies, 2 runs (144 atoms, 6 k-points, bands at 17 k-points, cell with vacuum): 3.5 to 4.7 min each on 16 vCPUs (AMD EPYC).", "r²SCAN single point with band energies, 2 runs (12 atoms, bands at 1 k-point): 8 s (36 k-points) and 10 s (48 k-points) on 4 vCPUs (AMD EPYC).", "HSE06 single point with band energies (12 atoms, 36 k-points, bands at 3 k-points): 55 s on 16 vCPUs (Intel Xeon).", "HSE06 single point, 2 runs (96 atoms, 2 k-points, cell with vacuum): 36 to 39 min each on 16 vCPUs (AMD EPYC).", "Together these used 46 vCPU-hours.", "These runs were for 9 cuts of its faces together."]}}